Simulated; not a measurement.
{"formula": "Ag2SbSe3", "space_group": "Cmc2_1", "property": "orbital make-up of the electronic states", "method": {"name": "r²SCAN+rVV10, with Löwdin's projections of the states", "program": "our DFT code", "known_error": "In our tests on 61 crystals, our DFT code and VASP agreed within 0.05 eV on a centre and 1 point on a share nine times in ten, but another choice of orbitals often changes a share by 10 to 60% of itself, and typically moves a centre by 0.1 eV, or by 0.3 for an early metal's d and 0.7 for a metal's p."}, "notes": ["Our DFT code projects the states on free atoms' orbitals, made orthogonal by Löwdin's method, and our own script averages over energy, so counts and shares are approximate.", "A shell's centre is the mean energy of the middle 80% of its filled states, over all its element's atoms, and its marks are the means around their 10% and 90% points. Its count includes its share of the bonds, so a formally empty shell has one too.", "Energies are from the Fermi level, and states are counted down to −12 eV, or −17 for Sb 5s, Sb 5p and Se 4p. A shell may have gaps between its marks, so its centre is a mean and needn't be a level. Weight in a distant band can pull a mark far out, and the centre too.", "Densities of states are of both spins, and are converged to about 5%, except beside narrow peaks and in dips. Those at the Fermi level are averaged over about 0.1 eV, so beside a steep edge they take in its tail.", "The rest of the states lies in shells that aren't named, such as most elements' outer s, or in no orbital, as between the atoms. Most metals' empty p shells aren't projected on, so their neighbours' counts and shares take in part of that weight.", "These states are calculated without spin–orbit coupling, which would split Sb 5p and Se 4p."], "values": {"filled_shells": {"Ag 4d": {"electrons_per_atom": 9.8, "centre_eV": -3.64, "lower_mark_eV": -4.7, "upper_mark_eV": -1.8}, "Sb 5s": {"electrons_per_atom": 1.8, "centre_eV": -9.08, "lower_mark_eV": -13.9, "upper_mark_eV": -2.6}, "Sb 5p": {"electrons_per_atom": 2.6, "centre_eV": null, "lower_mark_eV": null, "upper_mark_eV": -1.3}, "Se 4p": {"electrons_per_atom": 4.6, "centre_eV": -2.83, "lower_mark_eV": -5.2, "upper_mark_eV": -0.5}}, "states_at_the_fermi_level_per_eV_per_atom": 0.63, "mean_states_per_eV_per_atom_in_ranges_from_the_fermi_level": {"−1.5 to 0 eV": 0.73, "−0.3 to 0 eV": 0.69, "0 to 0.3 eV": 0.44, "0 to 1.5 eV": 0.11}, "shares_at_the_fermi_level_percent": {"Se 4p": 69, "Ag 4d": 17, "Sb 5s": 6, "Sb 5p": 4, "the rest": 4}, "states_at_the_fermi_level_per_eV_per_atom_of_its_element": {"Ag 4d": 0.31, "Sb 5s": 0.23, "Sb 5p": 0.16, "Se 4p": 0.87}}, "structure": {"cell": {"a": 12.174, "b": 8.157, "c": 6.821}, "sites": [["Ag", "8b", 0.1725, 0.1623, 0], ["Sb", "4a", 0, 0.3154, 0.4675], ["Se", "4a", 0, 0.3007, 0.8431], ["Se", "8b", 0.1697, 0.1424, 0.3793]], "relaxed_in": "r²SCAN+rVV10", "starting_structure": "a calculated one from the Alexandria database"}, "ground_state": {"method": "r²SCAN+rVV10", "program": "our DFT code", "energy_above_hull_meV_per_atom": 123, "magnetic_order": "none"}, "notes_on_the_results": {"notes": ["Part of Sb 5p lies far down, among the s bands, which pull its lower mark down to −10.8 eV, and can pull its centre too, which comes out at −4.03 eV, so neither is given as a value.", "Within 1.5 eV of the Fermi level the density of states, per eV and atom and averaged over about 0.1 eV, is highest (0.91) at −0.95 eV. Within 1.5 eV of the Fermi level it is lowest (0.000) at +1.15 eV.", "The remaining notes are on the crystal's structure and ground state.", "Another structure of this formula, one from Alexandria in space group Pnma, lies 108 meV per atom below the crystal."]}, "run_times": {"this_property": ["Our DFT code, r²SCAN+rVV10 single point with density of states (12 atoms, 180 k-points, 10×10×10 k-mesh for the density of states): 58 s on 16 vCPUs (AMD EPYC)."]}}